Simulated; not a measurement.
{"formula": "TlCdCl2F", "space_group": "P2_1/m", "property": "relaxed structure and formation energy", "method": {"name": "r²SCAN+rVV10", "program": "our DFT code", "known_error": "On layered crystals in our tests, it missed measured formation enthalpies by 0.08 eV per atom and volumes by 1.9% on average. Its competing phases and elements may have used any of our builds. Put on one zero, their energies agreed within 0.13 meV per atom in nine of ten, but about one magnetic run in fifty ended in another state."}, "notes": ["The values with spin–orbit coupling rest on a further run, with no atom moved. All the others leave it out. In our tests on six compounds, our DFT code and VASP differed by 0.01 eV per atom on average in the coupling's effect on the formation energy.", "The hull is built from a list of measured and predicted phases of these elements, in the same method. Most of those were relaxed by a learned potential and then loosely by DFT, which in a few left the potential's cell as it was.", "Without spin–orbit coupling, which lowers free atoms of Tl, Pb, Bi and Po, the cohesive energy is too high.", "A label such as Cl1 counts that element's sites, in the structure's order.", "The formation energy is relative to hcp Tl, hcp Cd, Cl₂ molecules and F₂ molecules.", "Our list of phases has no other structure of this formula, so none was compared.", "Without spin–orbit coupling, the gap in r²SCAN+rVV10 of a halide of Tl or Pb is typically about 10% too narrow."], "structure": {"cell": {"a": 7.788, "b": 3.897, "c": 8.353, "beta": 107.53}, "sites": [["Tl", "2e", 0.1281, 0.25, 0.3394], ["Cd", "2e", 0.3598, 0.25, 0.8078], ["Cl", "2e", 0.5845, 0.25, 0.3728], ["Cl", "2e", 0.7055, 0.25, -0.0047], ["F", "2e", 0.0815, 0.25, 0.6435]], "relaxed_in": "r²SCAN+rVV10", "before_relaxation": {"source": "a calculated one from the Alexandria database", "space_group": "P2_1/m", "cell": {"a": 8.082, "b": 3.957, "c": 9.492, "beta": 112.05}, "sites": [["Tl", "2e", 0.1254, 0.25, 0.3704], ["Cd", "2e", 0.3789, 0.25, 0.8094], ["Cl", "2e", 0.5556, 0.25, 0.3453], ["Cl", "2e", 0.7046, 0.25, 0.0296], ["F", "2e", 0.0932, 0.25, 0.6409]]}}, "values": {"formation_energy_eV_per_atom": -1.649, "energy_above_hull_meV_per_atom": 42, "cohesive_energy_eV_per_atom": 3.09, "band_gap_eV": 3.97, "gap_is_direct": false, "least_direct_gap_eV": 4.08, "density_g_per_cm3": 5.59, "volume_Å3_per_atom": 24.17, "magnetic_order": "none", "formation_energy_with_spin_orbit_eV_per_atom": -1.61, "band_gap_with_spin_orbit_eV": 3.91, "least_direct_gap_with_spin_orbit_eV": 4.02, "dimensions_of_bonding": 2, "is_polar": false, "nearest_neighbours_Å": {"Cd–F": 2.19, "Tl–F": 2.57, "Cd–Cl": 2.58}, "neighbours": {"Tl": "3 F (2 at 2.57 and 1 at 2.67 Å) and 2 Cl at 3.37 Å [1 more Cl at 3.48 Å]", "Cd": "1 F at 2.19 Å and 5 Cl (2 at 2.58, 1 at 2.68 and 2 at 2.70 Å) [CdFCl₅ octahedron, angles 85 to 98°]", "Cl1": "2 Cd at 2.58 Å (98° apart) and 2 Tl at 3.37 Å", "Cl2": "3 Cd (1 at 2.68 and 2 at 2.70 Å)", "F": "1 Cd at 2.19 Å and 3 Tl (2 at 2.57 and 1 at 2.67 Å)"}, "shortest_distances_of_other_pairs_Å": {"Tl–Cd": 3.78, "Cd–Cd": 3.83, "Tl–Tl": 3.9}, "lowest_mixture_of_other_formulas": [{"formula": "TlCdCl3", "space_group": "Pnma", "share_of_atoms": 0.5, "formation_energy_eV_per_atom": -1.38, "structure_is_from": "the Materials Project"}, {"formula": "CdF2", "space_group": "Fm-3m", "share_of_atoms": 0.3, "formation_energy_eV_per_atom": -2.529, "structure_is_from": "the Materials Project"}, {"formula": "TlCl", "space_group": "Pm-3m", "share_of_atoms": 0.2, "formation_energy_eV_per_atom": -1.214, "structure_is_from": "the Materials Project"}], "energy_above_that_mixture_meV_per_atom": 42}, "notes_on_the_results": {"notes": ["DFT reaches this structure both by itself and after a learned potential has taken the relaxation's first steps. No distortion of lower symmetry was looked for, except any that an order of spins or orbitals brings, so the crystal may be unstable against one.", "Through its 2 Cl and 3 F, Tl shares a face with 1 Cd, edges with 4 Tl, and corners with 4 Cd. Through its 5 Cl and 1 F, Cd shares a face with 1 Tl, edges with 4 Cd, and corners with 4 Tl.", "The strongest bonds, judged by their lengths, form layers, and the shortest contact between those is Cl–Cl at 3.42 Å.", "No moments survive from a start with parallel spins.", "The band gap is indirect, from a point near k = (0.01, 0.4, −0.07) to a point near k = (0.41, 0, 0.16). The least direct gap lies at the zone-boundary point k = (0, 0, 0.5). Here k is in the reciprocal axes of the conventional cell."]}, "run_times": {"relaxation_and_ground_state": ["The learned potential PET-MAD, first guess at the structure, which DFT may not use (10 atoms): 11 s on 4 vCPUs (Intel Xeon).", "Our DFT code, r²SCAN+rVV10 single point, 3 runs (10 atoms): from 6 s (30 k-points) to 10 s (36 k-points, spin-polarised) on 4 vCPUs, summing to 25 s.", "Our DFT code, r²SCAN+rVV10 relaxation, 2 runs (10 atoms): 10 s (36 k-points, 8 steps) and 13 s (160 k-points, 2 steps) on 16 vCPUs.", "Our DFT code, r²SCAN+rVV10 relaxation, 2 runs (10 atoms, 30 k-points): 8 s (3 steps) and 13 s (7 steps) on 4 vCPUs (AMD EPYC).", "Our DFT code, r²SCAN+rVV10 single point with band energies, 2 runs (10 atoms, 36 k-points): 6 s (bands at 109 k-points) and 7 s (bands at 60 k-points) on 16 vCPUs.", "Our DFT code, r²SCAN+rVV10 single point with band energies (10 atoms, 36 k-points, bands at 25 k-points): 10 s on 4 vCPUs (Intel Xeon).", "Our DFT code, r²SCAN+rVV10+SOC single point with band energies (10 atoms, 30 k-points, bands at 15 k-points): 8 s on 16 vCPUs (Intel Xeon).", "Together these used 16 vCPU-minutes."]}}